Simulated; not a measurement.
{"formula": "Sr2HoRuO6", "space_group": "P2_1/c", "property": "dielectric response", "method": {"name": "r²SCAN finite displacements for the vibrations and the Born charges, by forces and Berry phases, and HSE06 perturbation theory for the electronic permittivity, at 0 K, in its magnetic order", "program": "our DFT code", "known_error": "In our tests of this method on magnetic insulators in which HSE06 gave a value, most of them with a U, the electronic permittivity was typically 5% from the measured one (12 crystals, whose mean errors reached 10%), and the static one typically 7% (15, many measured at room temperature, whose mean errors reached 21%), but no tested crystal had 4f in the core or had a moment on a 4d or 5d metal."}, "notes": ["Perturbation theory here doesn't take r²SCAN with spin, so the electronic permittivity is HSE06's, on the same structure.", "The indices and the reflectance, at normal incidence, hold well below the gap and above the vibrations, and the polarisability is by Clausius and Mossotti's relation. A single permittivity is a mean over directions, and the single index and the reflectance follow from the mean electronic permittivity. The principal indices are listed lowest first, and the birefringence is their spread.", "Tensors have x along a and y in the plane of a and b, and a Born tensor is that of the atom at its site's listed position, with a row for each direction of the field. An element's sites are numbered in the structure's order.", "The listed frequencies are harmonic, at Γ and transverse, with each degenerate set given once. Stability away from Γ wasn't calculated.", "The remaining notes are on the crystal's structure and ground state.", "Ho is calculated as trivalent, with its 4f electrons held in the core, so their moment and levels are left out. Its PAW file is pslibrary's, regenerated with an added f projector that was set by agreement with VASP.", "r²SCAN can choose the wrong magnetic order, or give one to a crystal that really has none."], "caution": "Some of these results are doubtful; see the notes after them.", "structure": {"cell": {"a": 5.757, "b": 5.79, "c": 9.953, "beta": 125.02}, "sites": [["Sr", "4e", 0.2579, 0.0323, 0.7508], ["Ho", "2a", 0, 0, 0], ["Ru", "2d", 0.5, 0, 0.5], ["O", "4e", 0.1955, 0.0161, 0.2659], ["O", "4e", 0.2687, 0.7015, 0.0366], ["O", "4e", 0.3392, 0.2303, 0.038]], "relaxed_in": "r²SCAN", "starting_structure": "a measured one from the Crystallography Open Database"}, "values": {"static_permittivity": 21.8, "electronic_permittivity": 4.82, "ionic_permittivity": 17.0, "refractive_index": 2.19, "principal_refractive_indices": [2.187, 2.192, 2.204], "birefringence": 0.017, "reflectance_below_the_gap": 0.14, "electronic_polarisability_Å3_per_formula_unit": 18.2, "static_permittivity_tensor": [[20.9, 0, -0.1], [0, 22.4, 0], [-0.1, 0, 22.0]], "electronic_permittivity_tensor": [[4.79, 0, -0.02], [0, 4.81, 0], [-0.02, 0, 4.85]], "born_charges_e": [{"site": "Sr", "mean": 2.49, "tensor": [[2.52, -0.13, -0.1], [-0.16, 2.48, 0.06], [0.06, 0.12, 2.46]]}, {"site": "Ho", "mean": 5.25, "tensor": [[5.25, -0.48, 0.72], [0.41, 5.26, 0.02], [-0.6, 0.15, 5.24]]}, {"site": "Ru", "mean": 6.09, "tensor": [[6.09, -0.19, -0.27], [0.06, 6.1, -0.06], [0.13, -0.03, 6.07]]}, {"site": "O1", "mean": -2.71, "tensor": [[-1.82, -0.01, -0.4], [-0.08, -1.62, 0.11], [-0.3, 0.08, -4.69]]}, {"site": "O2", "mean": -2.72, "tensor": [[-3.41, 1.52, 0.14], [1.45, -3.04, -0.1], [0.25, -0.11, -1.71]]}, {"site": "O3", "mean": -2.72, "tensor": [[-2.96, -1.42, 0.14], [-1.54, -3.5, 0.24], [0.22, 0.28, -1.71]]}], "infrared_active_frequencies_cm-1": [84, 89, 102, 118, 122, 123, 132, 142, 145, 187, 193, 197, 203, 204, 212, 267, 268, 277, 289, 308, 333, 349, 359, 366, 382, 395, 429, 522, 526, 536, 536, 541, 554], "permittivity_that_each_adds": [0.05, 0.21, 0.12, 0.32, 0.29, 0.15, 1.14, 0.63, 0.47, 1.8, 1.99, 2.53, 0.65, 0.71, 0.12, 0.02, 0.0, 0.05, 0.02, 0.13, 0.0, 0.81, 0.84, 1.02, 0.06, 0.03, 0.01, 0.09, 0.96, 0.04, 0.9, 0.81, 0.0], "other_optical_frequencies_cm-1": [94, 110, 113, 130, 136, 140, 147, 155, 168, 220, 242, 266, 327, 353, 386, 395, 401, 427, 571, 573, 579, 700, 740, 767], "highest_polar_longitudinal_frequency_cm-1": 734}, "ground_state": {"method": "r²SCAN", "program": "our DFT code", "energy_above_hull_meV_per_atom": 0, "magnetic_order_without_4f_moments": "antiferromagnetic"}, "notes_on_the_results": {"notes": ["Of the 17.0 that the ions add to the mean permittivity, 2.53 comes from the vibration at 197 cm⁻¹ (kinetic energy 46% Ho, 35% O and 16% Ru), 1.99 from that at 193 cm⁻¹ (51% Ho, 34% O and 12% Ru) and 1.80 from that at 187 cm⁻¹ (37% O, 36% Ho and 26% Ru). The lowest vibration that adds 0.1 or more is at 89 cm⁻¹ (50% Ho and 39% Sr), and adds 0.21. The polar vibrations' mean frequency, weighted by what each adds and taken over inverse squares, is 194 cm⁻¹.", "The lowest optical vibration's kinetic energy is 45% Sr, 35% Ho and 11% O, and the highest one's 100% O.", "Where the gap without exact exchange is narrow or closed, as it is here, HSE06's electronic permittivity can be far off.", "The structure's symmetry forbids piezoelectricity.", "For comparison, the crystal was relaxed again and calculated wholly in PBEsol, with a U of 3.5 eV on Ru. Its volume there is 1.5% smaller. Its gap on the k-mesh is then 1.15 eV. That gives a mean electronic permittivity of 5.98 and a static one of 22.8, with the lowest vibration at 82 cm⁻¹. That relaxation, and any run in PBEsol with phonons or Berry phases, count in this record's times, but not in its values.", "The remaining notes are on the crystal's structure and ground state.", "Without a U, the gap in r²SCAN of a compound with moments on an open d shell can be several times too narrow.", "The ground state leaves out spin–orbit coupling, which is strong on Ru, and can change or remove the moments, and with them the order and any gap."]}, "run_times": {"this_property": ["Our DFT code, r²SCAN finite-difference Γ-point phonons with their ground state (20 atoms, 90 k-points, spin-polarised): 19 min on 16 vCPUs (AMD EPYC).", "Our DFT code, r²SCAN single point with Berry-phase polarisation, 31 runs (20 atoms, 245 k-points, spin-polarised): 36 s to 2.3 min each on 16 vCPUs, summing to 41 min.", "Our DFT code, HSE06 single point (20 atoms, 36 k-points, spin-polarised): 8.9 min on 16 vCPUs (Intel Xeon).", "Our DFT code, HSE06 DFPT permittivity and Born charges with their ground state (20 atoms, 36 k-points, spin-polarised): 45 min on 32 vCPUs (Intel Xeon).", "Our DFT code, PBEsol+U single point (20 atoms, 36 k-points, spin-polarised): 33 s on 4 vCPUs (AMD EPYC).", "Our DFT code, PBEsol+U single point (20 atoms, 150 k-points, spin-polarised): 40 s on 16 vCPUs (AMD EPYC).", "Our DFT code, PBEsol+U relaxation (20 atoms, 36 k-points, spin-polarised, 6 steps): 43 s on 16 vCPUs (Intel Xeon).", "Our DFT code, PBEsol+U single point with band energies, 2 runs (20 atoms, 150 k-points, spin-polarised): 33 s (bands at 29 k-points) and 51 s (bands at 147 k-points) on 16 vCPUs (AMD EPYC).", "Our DFT code, PBEsol+U DFPT Γ-point phonons, permittivity and Born charges with their ground state (20 atoms, 96 k-points, 384-point k-mesh for the field's response in a reduced basis, spin-polarised): 33 min on 32 vCPUs (Intel Xeon).", "Together these used 61 vCPU-hours."]}}